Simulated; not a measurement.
{"formula": "Ru3Rh", "space_group": "Pmmn", "property": "Bader charges", "method": {"name": "r²SCAN, with Bader's analysis of the density", "program": "our DFT code", "known_error": "In our tests on over 100 crystals, our DFT code's and VASP's mean charges of an element differed by 0.01 e in the median, and by about 0.3 e at most, in perchlorates, where our DFT code's match a calculation with all the electrons."}, "notes": ["A Bader charge is not an oxidation state: in a salt it's usually smaller, and in an alloy it also counts how the atoms share the space.", "Our own script averages the atoms' charges, and gives any maximum of the density on a bond between two like atoms of a non-metal or metalloid to those atoms.", "Electrons between the atoms, as in an electride, count as an atom's unless the density has a maximum there."], "values": {"mean_charges_e": {"Ru": 0.07, "Rh": -0.21}, "mean_basin_volumes_Å3": {"Ru": 13.5, "Rh": 13.7}}, "structure": {"origin_choice": 2, "cell": {"a": 4.27, "b": 5.408, "c": 4.688}, "sites": [["Ru", "2a", 0.25, 0.25, 0.1693], ["Ru", "4e", 0.25, 0.0003, 0.6664], ["Rh", "2b", 0.25, 0.75, 0.1642]], "relaxed_in": "r²SCAN", "starting_structure": "a calculated one from the Alexandria database"}, "ground_state": {"method": "r²SCAN", "program": "our DFT code", "energy_above_hull_meV_per_atom": 13, "magnetic_order": "none"}, "run_times": {"this_property": ["Our DFT code, r²SCAN single point with Bader charges (8 atoms, 864 k-points): 52 s on 4 vCPUs (Intel Xeon)."]}}